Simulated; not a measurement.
{"formula": "Cd2SnO4", "space_group": "Pbam", "property": "an insulator's gap by self-consistent GW, the same whatever the starting functional", "method": {"name": "QSGW, starting from the crystal as relaxed in r²SCAN", "program": "VASP 6.6.1; our DFT code", "as_run": ["QSGW, by VASP on top of our DFT code's G₀W₀, on the structure that r²SCAN relaxed in our DFT code, without spin–orbit coupling or phonons. Starting from HSE06, the levels and orbitals are iterated in both G and the screening."], "by_quantity": ["band gap, least direct gap: QSGW"], "in_general": "Quasiparticle self-consistent GW iterates the levels and orbitals until they reproduce themselves, so it doesn't depend on the starting functional. Its screening lacks the attraction between electrons and holes and is too weak, so its gaps were 0.55 eV wider than measured ones on average over 154 crystals (Großmann and colleagues, 2025). Spin–orbit coupling and phonons, which both narrow gaps, are left out. Our DFT code calculates the first step and VASP the further cycles. Our own scripts extrapolate the first step in plane waves and k-points, add the cycles' change, corrected for their coarse mesh, and interpolate onto denser bands."}, "notes": ["QSGW, by VASP on top of our DFT code's G₀W₀, on the structure that r²SCAN relaxed in our DFT code, without spin–orbit coupling or phonons. Starting from HSE06, the levels and orbitals are iterated in both G and the screening."], "structure": {"cell": {"a": 5.586, "b": 9.935, "c": 3.2}, "sites": [["Cd", "4g", 0.06, 0.3233, 0], ["Sn", "2b", 0, 0, 0.5], ["O", "4g", 0.2343, 0.0408, 0], ["O", "4h", 0.1361, 0.8082, 0.5]], "relaxed_in": "r²SCAN", "starting_structure": "a measured one from the Crystallography Open Database"}, "values": {"band_gap_by_QSGW_in_eV": 3.36, "least_direct_gap_by_QSGW_in_eV": 3.4}, "notes_on_the_results": {"notes": ["Band gap by QSGW: 3.36 eV, indirect, from the zone-boundary point k = (0, 0, 0.5) to Γ. The least direct gap is 3.40 eV, at Γ. Other k-points, in another valley or along a flat band, lie so near an edge in energy that whether the gap is direct is too close to tell. Taken at face value, the valence band is 0.01 eV lower at the zone-boundary point k = (0, 0.5, 0) than at the zone-boundary point k = (0, 0, 0.5). Here k is in the reciprocal axes of the conventional cell.", "Between the two edge states HSE06 gives a gap of 2.05 eV, one step of GW from it gives 2.65 and QSGW gives 3.36.", "Spin–orbit coupling changes r²SCAN's gap by under 0.02 eV, which isn't included."], "on_the_method": {"caveats": ["The numerical error is about ±0.12 eV, its largest part from the first step's extrapolations."], "uncertainty_of_the_calculation": {"band gap": "0.12 eV"}}}, "run_times": {"this_calculation": ["Our DFT code, G₀W₀@HSE06 quasiparticle energies with their ground state, 2 runs (14 atoms, 481 bands, 100 eV screening cutoff): 40 s (30 k-points) and 47 s (64 k-points) on 16 vCPUs.", "Our DFT code, G₀W₀@r²SCAN quasiparticle energies with their ground state, 3 runs (14 atoms, 4 k-points): from 14 s (481 bands, 100 eV screening cutoff) to 46 s (941 bands, 165 eV screening cutoff) on 4 vCPUs (AMD EPYC), summing to 91 s.", "Our DFT code, G₀W₀@r²SCAN quasiparticle energies with their ground state (14 atoms, 4 k-points, 1,777 bands, 260 eV screening cutoff): 35 s on 16 vCPUs (AMD EPYC).", "Our DFT code, r²SCAN single point with band energies, 2 runs (14 atoms, 60 k-points): 6 s (bands at 24 k-points) and 7 s (bands at 1 k-point) on 4 vCPUs.", "Our DFT code, r²SCAN+SOC single point with band energies (14 atoms, 60 k-points, with a search for the band edges over many further k-points): 24 s on 16 vCPUs (Intel Xeon)."]}}